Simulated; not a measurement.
{"material": "amorphous In₀.₆Ti₀.₄O₁.₇ on GaN", "family": "amorphous insulators on GaN and silicon carbide", "design": {"channel": "GaN", "host": "In", "guest": "Ti", "share": 0.4, "nitrogen": 0}, "what": "one periodic stack of amorphous In₀.₆Ti₀.₄O₁.₇ and GaN(0001), with two interfaces", "formula": "Ga120In26Ti17H18N120O82", "method": "Quenched from the melt with the learned potential PET-MAD, and partly relaxed in r²SCAN with the channel's inner planes held. The barriers use this stack's line-up, HSE06 edges for the channel, and dielectric-dependent PBE0 edges for the vibrating glass. The channel is two mirrored halves, whose backs are capped with hydrogen and face each other across a gap.", "check_against_measurements": {"summary": "Barriers for holes were compared with 18 photoemission values from three groups, mostly of simple oxides on GaN. A change of insulator within one group's values was 0.63 eV off, against 1.03 eV for predicting no change, but among the metal oxides alone it was hardly better than predicting no change. Barriers for electrons failed the same check (1.6 eV off, no better than no change), and oxynitrides, the interface's own dipole and the other properties are unchecked.", "properties": {"barrier for holes": {"bar": "missed, with an error in a change of 0.63 eV, where 0.5 was allowed and predicting no change gives 1.03", "least_change_taken_as_resolved": "0.65 eV"}}, "failed": {"barrier for electrons": "an error in a change of 1.63 eV, against a bar of 0.50 and 1.60 for predicting no change"}}, "known_limit": "Against 12 measured cases on GaN and SiC, ten of this method's conduction edges were within about 0.8 eV, as often high as low. MgO's was about 3 eV too low, and that of an oxide of Al and Ti 1.5 eV too high. So a change in the barrier for electrons between insulators was no better than predicting none.", "caveats": ["By our own rule, a cell is partly crystallised if its cations' strongest Bragg peak is over half a perfect crystal's. Glassy ones have 0.15 to 0.4 of it, and some lie between.", "The hybrid's gaps of these glasses can miss those of real films by about 2 eV either way. Silica's is 9.9 eV against a measured 8.9 (Afanas'ev and Stesmans, 2000), and MgO's barriers on GaN are 2.3 eV for holes and 0.1 for electrons, against a measured 1.2 and 2.8 (Supardan and colleagues, 2019)."], "quench_ps": 13.8, "partly_crystallised": false, "strongest_bragg_peak_of_the_cations": 0.375, "barriers_ev": {"electrons": -0.066, "holes": 0.999}, "r2scan_gap_at_one_k_point_ev": 2.104, "largest_force_left_ev_angstrom": 0.105, "structure_from_learned_potential": {"lattice_angstrom": [[9.567, 5.524, 0.0], [-9.567, 5.524, 0.0], [0.0, 0.0, 46.731]], "sites_fractional": [["Ga", 0.9995, 0.4992, 0.602], ["Ga", 0.1655, 0.8314, 0.6009], ["Ga", 0.9997, 0.9989, 0.6008], ["Ga", 0.1661, 0.3338, 0.6005], ["Ga", 0.3303, 0.6632, 0.6005], ["Ga", 0.3341, 0.1667, 0.6009], ["Ga", 0.495, 0.493, 0.5992], ["Ga", 0.6666, 0.8362, 0.5991], ["Ga", 0.501, 0.9985, 0.5999], ["Ga", 0.6687, 0.334, 0.6017], ["Ga", 0.8344, 0.6652, 0.5998], ["Ga", 0.8299, 0.1625, 0.602], ["N", 0.1647, 0.6654, 0.5867], ["N", 0.3325, 0.9985, 0.5873], ["N", 0.1677, 0.1678, 0.5871], ["N", 0.3313, 0.4985, 0.5862], ["N", 0.4965, 0.83, 0.5864], ["N", 0.5003, 0.3304, 0.5862], ["N", 0.6648, 0.6647, 0.5873], ["N", 0.8346, 0.9998, 0.5862], ["N", 0.667, 0.1651, 0.5868], ["N", 0.8353, 0.4995, 0.5868], ["N", 0.0005, 0.8329, 0.5867], ["N", 0.997, 0.331, 0.5879], ["Ga", 0.166, 0.6663, 0.5452], ["Ga", 0.3331, 0.9998, 0.5453], ["Ga", 0.1671, 0.167, 0.5453], ["Ga", 0.3329, 0.4999, 0.5447], ["Ga", 0.4991, 0.8327, 0.5448], ["Ga", 0.5002, 0.3325, 0.545], ["Ga", 0.6666, 0.6664, 0.5452], ["Ga", 0.834, 0.0006, 0.5449], ["Ga", 0.6672, 0.1668, 0.5453], ["Ga", 0.8338, 0.4995, 0.5453], ["Ga", 0.0004, 0.8336, 0.5451], ["Ga", 0.9992, 0.333, 0.5457], ["N", 0.0, 0.5, 0.5311], ["N", 0.1667, 0.8333, 0.5311], ["N", 0.0, 0.0, 0.5311], ["N", 0.1667, 0.3333, 0.5311], ["N", 0.3333, 0.6667, 0.5311], ["N", 0.3333, 0.1667, 0.5311], ["N", 0.5, 0.5, 0.5311], ["N", 0.6667, 0.8333, 0.5311], ["N", 0.5, 0.0, 0.5311], ["N", 0.6667, 0.3333, 0.5311], ["N", 0.8333, 0.6667, 0.5311], ["N", 0.8333, 0.1667, 0.5311], ["Ga", 0.0, 0.5, 0.4892], ["Ga", 0.1667, 0.8333, 0.4892], ["Ga", 0.0, 0.0, 0.4892], ["Ga", 0.1667, 0.3333, 0.4892], ["Ga", 0.3333, 0.6667, 0.4892], ["Ga", 0.3333, 0.1667, 0.4892], ["Ga", 0.5, 0.5, 0.4892], ["Ga", 0.6667, 0.8333, 0.4892], ["Ga", 0.5, 0.0, 0.4892], ["Ga", 0.6667, 0.3333, 0.4892], ["Ga", 0.8333, 0.6667, 0.4892], ["Ga", 0.8333, 0.1667, 0.4892], ["N", 0.1667, 0.6667, 0.4756], ["N", 0.3333, 1.0, 0.4756], ["N", 0.1667, 0.1667, 0.4756], ["N", 0.3333, 0.5, 0.4756], ["N", 0.5, 0.8333, 0.4756], ["N", 0.5, 0.3333, 0.4756], ["N", 0.6667, 0.6667, 0.4756], ["N", 0.8333, 1.0, 0.4756], ["N", 0.6667, 0.1667, 0.4756], ["N", 0.8333, 0.5, 0.4756], ["N", 0.0, 0.8333, 0.4756], ["N", 1.0, 0.3333, 0.4756], ["Ga", 0.1667, 0.6667, 0.4337], ["Ga", 0.3333, 1.0, 0.4337], ["Ga", 0.1667, 0.1667, 0.4337], ["Ga", 0.3333, 0.5, 0.4337], ["Ga", 0.5, 0.8333, 0.4337], ["Ga", 0.5, 0.3333, 0.4337], ["Ga", 0.6667, 0.6667, 0.4337], ["Ga", 0.8333, 1.0, 0.4337], ["Ga", 0.6667, 0.1667, 0.4337], ["Ga", 0.8333, 0.5, 0.4337], ["Ga", 0.0, 0.8333, 0.4337], ["Ga", 1.0, 0.3333, 0.4337], ["N", 0.0, 0.5, 0.42], ["N", 0.1667, 0.8333, 0.42], ["N", 0.0, 0.0, 0.42], ["N", 0.1667, 0.3333, 0.42], ["N", 0.3333, 0.6667, 0.42], ["N", 0.3333, 0.1667, 0.42], ["N", 0.5, 0.5, 0.42], ["N", 0.6667, 0.8333, 0.42], ["N", 0.5, 0.0, 0.42], ["N", 0.6667, 0.3333, 0.42], ["N", 0.8333, 0.6667, 0.42], ["N", 0.8333, 0.1667, 0.42], ["Ga", 0.0, 0.5, 0.3781], ["Ga", 0.1667, 0.8333, 0.3781], ["Ga", 0.0, 0.0, 0.3781], ["Ga", 0.1667, 0.3333, 0.3781], ["Ga", 0.3333, 0.6667, 0.3781], ["Ga", 0.3333, 0.1667, 0.3781], ["Ga", 0.5, 0.5, 0.3781], ["Ga", 0.6667, 0.8333, 0.3781], ["Ga", 0.5, 0.0, 0.3781], ["Ga", 0.6667, 0.3333, 0.3781], ["Ga", 0.8333, 0.6667, 0.3781], ["Ga", 0.8333, 0.1667, 0.3781], ["N", 0.1667, 0.6667, 0.3644], ["N", 0.3333, 1.0, 0.3644], ["N", 0.1667, 0.1667, 0.3644], ["N", 0.3333, 0.5, 0.3644], ["N", 0.5, 0.8333, 0.3644], ["N", 0.5, 0.3333, 0.3644], ["N", 0.6667, 0.6667, 0.3644], ["N", 0.8333, 1.0, 0.3644], ["N", 0.6667, 0.1667, 0.3644], ["N", 0.8333, 0.5, 0.3644], ["N", 0.0, 0.8333, 0.3644], ["N", 1.0, 0.3333, 0.3644], ["H", 0.3333, 1.0, 0.3426], ["H", 0.1667, 0.1667, 0.3426], ["H", 0.3333, 0.5, 0.3426], ["H", 0.5, 0.8333, 0.3426], ["H", 0.6667, 0.6667, 0.3426], ["H", 0.6667, 0.1667, 0.3426], ["H", 0.8333, 0.5, 0.3426], ["H", 0.0, 0.8333, 0.3426], ["H", 1.0, 0.3333, 0.3426], ["Ga", 0.0002, 0.4991, 0.0003], ["Ga", 0.1654, 0.8295, 0.0011], ["Ga", 0.9994, 0.999, 0.0009], ["Ga", 0.1639, 0.3332, 0.0007], ["Ga", 0.3342, 0.6696, 0.9993], ["Ga", 0.3319, 0.1652, 0.0004], ["Ga", 0.4971, 0.4964, 0.9992], ["Ga", 0.6624, 0.8328, 0.0013], ["Ga", 0.5014, 0.0012, 0.0004], ["Ga", 0.6654, 0.3322, 0.999], ["Ga", 0.8315, 0.6667, 1.0], ["Ga", 0.8334, 0.1683, 0.9999], ["N", 0.1661, 0.6646, 0.014], ["N", 0.3329, 0.9988, 0.0136], ["N", 0.1666, 0.1676, 0.014], ["N", 0.3326, 0.5013, 0.0128], ["N", 0.4977, 0.8343, 0.0148], ["N", 0.4985, 0.3311, 0.0134], ["N", 0.6632, 0.6649, 0.0137], ["N", 0.8325, 0.0001, 0.0131], ["N", 0.6669, 0.1679, 0.0139], ["N", 0.832, 0.4988, 0.0131], ["N", 0.9988, 0.8314, 0.0143], ["N", 0.9979, 0.3332, 0.0147], ["Ga", 0.1669, 0.6662, 0.0556], ["Ga", 0.3337, 0.9999, 0.0555], ["Ga", 0.1669, 0.167, 0.0556], ["Ga", 0.3337, 0.5007, 0.055], ["Ga", 0.4994, 0.8334, 0.0559], ["Ga", 0.5003, 0.3333, 0.0552], ["Ga", 0.6662, 0.6661, 0.0553], ["Ga", 0.8333, 0.0004, 0.0553], ["Ga", 0.6669, 0.1672, 0.0554], ["Ga", 0.8331, 0.4996, 0.0551], ["Ga", 0.9997, 0.8327, 0.0557], ["Ga", 0.9995, 0.3333, 0.0558], ["N", 0.0, 0.5, 0.0693], ["N", 0.1667, 0.8333, 0.0693], ["N", 0.0, 0.0, 0.0693], ["N", 0.1667, 0.3333, 0.0693], ["N", 0.3333, 0.6667, 0.0693], ["N", 0.3333, 0.1667, 0.0693], ["N", 0.5, 0.5, 0.0693], ["N", 0.6667, 0.8333, 0.0693], ["N", 0.5, 0.0, 0.0693], ["N", 0.6667, 0.3333, 0.0693], ["N", 0.8333, 0.6667, 0.0693], ["N", 0.8333, 0.1667, 0.0693], ["Ga", 0.0, 0.5, 0.1112], ["Ga", 0.1667, 0.8333, 0.1112], ["Ga", 0.0, 0.0, 0.1112], ["Ga", 0.1667, 0.3333, 0.1112], ["Ga", 0.3333, 0.6667, 0.1112], ["Ga", 0.3333, 0.1667, 0.1112], ["Ga", 0.5, 0.5, 0.1112], ["Ga", 0.6667, 0.8333, 0.1112], ["Ga", 0.5, 0.0, 0.1112], ["Ga", 0.6667, 0.3333, 0.1112], ["Ga", 0.8333, 0.6667, 0.1112], ["Ga", 0.8333, 0.1667, 0.1112], ["N", 0.1667, 0.6667, 0.1249], ["N", 0.3333, 1.0, 0.1249], ["N", 0.1667, 0.1667, 0.1249], ["N", 0.3333, 0.5, 0.1249], ["N", 0.5, 0.8333, 0.1249], ["N", 0.5, 0.3333, 0.1249], ["N", 0.6667, 0.6667, 0.1249], ["N", 0.8333, 1.0, 0.1249], ["N", 0.6667, 0.1667, 0.1249], ["N", 0.8333, 0.5, 0.1249], ["N", 0.0, 0.8333, 0.1249], ["N", 1.0, 0.3333, 0.1249], ["Ga", 0.1667, 0.6667, 0.1667], ["Ga", 0.3333, 1.0, 0.1667], ["Ga", 0.1667, 0.1667, 0.1667], ["Ga", 0.3333, 0.5, 0.1667], ["Ga", 0.5, 0.8333, 0.1667], ["Ga", 0.5, 0.3333, 0.1667], ["Ga", 0.6667, 0.6667, 0.1667], ["Ga", 0.8333, 1.0, 0.1667], ["Ga", 0.6667, 0.1667, 0.1667], ["Ga", 0.8333, 0.5, 0.1667], ["Ga", 0.0, 0.8333, 0.1667], ["Ga", 1.0, 0.3333, 0.1667], ["N", 0.0, 0.5, 0.1804], ["N", 0.1667, 0.8333, 0.1804], ["N", 0.0, 0.0, 0.1804], ["N", 0.1667, 0.3333, 0.1804], ["N", 0.3333, 0.6667, 0.1804], ["N", 0.3333, 0.1667, 0.1804], ["N", 0.5, 0.5, 0.1804], ["N", 0.6667, 0.8333, 0.1804], ["N", 0.5, 0.0, 0.1804], ["N", 0.6667, 0.3333, 0.1804], ["N", 0.8333, 0.6667, 0.1804], ["N", 0.8333, 0.1667, 0.1804], ["Ga", 0.0, 0.5, 0.2223], ["Ga", 0.1667, 0.8333, 0.2223], ["Ga", 0.0, 0.0, 0.2223], ["Ga", 0.1667, 0.3333, 0.2223], ["Ga", 0.3333, 0.6667, 0.2223], ["Ga", 0.3333, 0.1667, 0.2223], ["Ga", 0.5, 0.5, 0.2223], ["Ga", 0.6667, 0.8333, 0.2223], ["Ga", 0.5, 0.0, 0.2223], ["Ga", 0.6667, 0.3333, 0.2223], ["Ga", 0.8333, 0.6667, 0.2223], ["Ga", 0.8333, 0.1667, 0.2223], ["N", 0.1667, 0.6667, 0.236], ["N", 0.3333, 1.0, 0.236], ["N", 0.1667, 0.1667, 0.236], ["N", 0.3333, 0.5, 0.236], ["N", 0.5, 0.8333, 0.236], ["N", 0.5, 0.3333, 0.236], ["N", 0.6667, 0.6667, 0.236], ["N", 0.8333, 1.0, 0.236], ["N", 0.6667, 0.1667, 0.236], ["N", 0.8333, 0.5, 0.236], ["N", 0.0, 0.8333, 0.236], ["N", 1.0, 0.3333, 0.236], ["H", 0.3333, 1.0, 0.2578], ["H", 0.1667, 0.1667, 0.2578], ["H", 0.3333, 0.5, 0.2578], ["H", 0.5, 0.8333, 0.2578], ["H", 0.6667, 0.6667, 0.2578], ["H", 0.6667, 0.1667, 0.2578], ["H", 0.8333, 0.5, 0.2578], ["H", 0.0, 0.8333, 0.2578], ["H", 1.0, 0.3333, 0.2578], ["Ti", 0.1681, 0.4982, 0.6648], ["O", 0.1704, 0.1661, 0.687], ["O", 0.0981, 0.1227, 0.8582], ["O", 0.4922, 0.3163, 0.6948], ["Ti", 0.6754, 0.9835, 0.6674], ["O", 0.9026, 0.7987, 0.7916], ["O", 0.6802, 0.5269, 0.912], ["O", 0.0104, 0.5058, 0.9602], ["O", 0.1393, 0.0025, 0.9082], ["O", 0.6479, 0.0072, 0.9149], ["Ti", 0.4989, 0.846, 0.9389], ["In", 0.6532, 0.6633, 0.654], ["O", 0.4482, 0.9643, 0.8115], ["O", 0.1676, 0.8319, 0.961], ["In", 0.3619, 0.9463, 0.8784], ["O", 0.1951, 0.8534, 0.8507], ["In", 0.6789, 0.2366, 0.7684], ["O", 0.8197, 0.1285, 0.6409], ["In", 0.3409, 0.3394, 0.6681], ["O", 0.8165, 0.6584, 0.9609], ["O", 0.5071, 0.9923, 0.6397], ["O", 0.8302, 0.3227, 0.917], ["O", 0.1418, 0.5083, 0.9154], ["In", 0.1295, 0.4113, 0.878], ["O", 0.1645, 0.6612, 0.6886], ["In", 0.648, 0.6624, 0.9394], ["O", 0.0023, 0.8094, 0.6929], ["O", 0.0208, 0.3449, 0.6855], ["O", 0.5391, 0.9357, 0.8636], ["O", 0.1838, 0.982, 0.8015], ["In", 0.1577, 0.9894, 0.6667], ["O", 0.2964, 0.2109, 0.7565], ["In", 0.8343, 0.3024, 0.7018], ["O", 0.008, 0.6493, 0.7531], ["Ti", 0.8764, 0.6212, 0.7769], ["In", 0.7432, 0.6058, 0.8701], ["O", 0.2848, 0.4147, 0.8543], ["O", 0.8393, 0.2369, 0.7427], ["O", 0.4109, 0.133, 0.8555], ["In", 0.1231, 0.2469, 0.8223], ["O", 0.0027, 0.6445, 0.8125], ["O", 0.3425, 0.0046, 0.6876], ["O", 0.9879, 0.0045, 0.7399], ["In", 0.8401, 0.5104, 0.9353], ["O", 0.7662, 0.9809, 0.8409], ["O", 0.0309, 0.1296, 0.787], ["Ti", 0.6606, 0.8738, 0.8818], ["O", 0.3236, 0.2627, 0.817], ["O", 0.6988, 0.8511, 0.7435], ["O", 0.1686, 0.349, 0.6407], ["In", 0.1784, 0.7641, 0.7279], ["O", 0.8261, 0.4722, 0.8656], ["In", 0.3405, 0.8289, 0.6636], ["O", 0.6308, 0.8163, 0.9625], ["O", 0.3545, 0.7493, 0.7423], ["Ti", 0.3721, 0.312, 0.8612], ["O", 0.6782, 0.3383, 0.6399], ["Ti", 0.6296, 0.6801, 0.7668], ["Ti", 0.0255, 0.0678, 0.8925], ["In", 0.8936, 0.4301, 0.8275], ["O", 0.5588, 0.4174, 0.8566], ["O", 0.341, 0.7084, 0.9603], ["O", 0.81, 0.4277, 0.7879], ["O", 0.5142, 0.0667, 0.7474], ["Ti", 0.1672, 0.6799, 0.9325], ["O", 0.5422, 0.1813, 0.9098], ["In", 0.4796, 0.3145, 0.934], ["O", 0.8411, 0.937, 0.8952], ["O", 0.1293, 0.3294, 0.9623], ["O", 0.5949, 0.3571, 0.7456], ["O", 0.0319, 0.2321, 0.9068], ["In", 0.9707, 0.642, 0.6659], ["O", 0.6603, 0.1313, 0.6861], ["In", 0.4991, 0.8963, 0.7706], ["O", 0.0127, 0.0065, 0.6396], ["Ti", 0.161, 0.9864, 0.9456], ["O", 0.6602, 0.8385, 0.6386], ["O", 0.03, 0.362, 0.8386], ["O", 0.3402, 0.1688, 0.6408], ["Ti", 0.6811, 0.1632, 0.934], ["O", 0.4924, 0.4804, 0.9597], ["O", 0.7136, 0.2123, 0.8395], ["In", 0.8474, 0.8334, 0.7147], ["O", 0.6582, 0.3235, 0.9589], ["In", 0.6364, 0.2847, 0.872], ["O", 0.7022, 0.0653, 0.7886], ["O", 0.357, 0.2966, 0.899], ["In", 0.5233, 0.1781, 0.6617], ["O", 0.6481, 0.567, 0.7948], ["O", 0.5502, 0.7458, 0.9113], ["O", 0.9054, 0.783, 0.8491], ["In", 0.4665, 0.3716, 0.782], ["O", 0.3126, 0.5045, 0.6879], ["O", 0.8299, 0.6656, 0.6395], ["Ti", 0.3713, 0.0811, 0.8161], ["O", 0.804, 0.4769, 0.6986], ["O", 0.8407, 0.1954, 0.9604], ["In", 0.3937, 0.1343, 0.7259], ["In", 0.7555, 0.8024, 0.8218], ["O", 0.8159, 0.9831, 0.6883], ["O", 0.0156, 0.5091, 0.6418], ["In", 0.856, 0.0698, 0.7586], ["Ti", 0.0079, 0.3328, 0.9387], ["O", 0.3215, 0.1466, 0.9601], ["O", 0.0258, 0.6744, 0.9156], ["O", 0.5353, 0.0105, 0.9611], ["O", 0.304, 0.6479, 0.6397], ["O", 0.0216, 0.9933, 0.962], ["Ti", 0.1356, 0.0462, 0.7652], ["O", 0.6375, 0.6347, 0.6976], ["O", 0.333, 0.8257, 0.9143], ["O", 0.7641, 0.6382, 0.7435], ["O", 0.4739, 0.5495, 0.7495], ["O", 0.4859, 0.4867, 0.6388], ["In", 0.4503, 0.667, 0.7146], ["Ti", 0.657, 0.4798, 0.7155], ["Ti", 0.6429, 0.0332, 0.8291], ["O", 0.5143, 0.834, 0.6856], ["O", 0.6412, 0.7209, 0.861], ["O", 0.5852, 0.7779, 0.7941], ["Ti", 0.0574, 0.8164, 0.8263], ["In", 0.9978, 0.1574, 0.6651], ["O", 0.163, 0.8273, 0.6412], ["O", 0.5148, 0.219, 0.7971], ["O", 0.2042, 0.9518, 0.7429]]}, "structure_after_r2scan": {"lattice_angstrom": [[9.567, 5.524, 0.0], [-9.567, 5.524, 0.0], [0.0, 0.0, 46.731]], "sites_fractional": [["Ga", 0.0012, 0.5007, 0.6018], ["Ga", 0.1674, 0.8331, 0.6006], ["Ga", 0.0014, 0.0003, 0.6007], ["Ga", 0.1676, 0.3352, 0.6001], ["Ga", 0.3318, 0.6647, 0.6001], ["Ga", 0.3361, 0.1687, 0.6007], ["Ga", 0.4969, 0.4951, 0.5992], ["Ga", 0.6681, 0.8376, 0.5989], ["Ga", 0.5027, 0.0003, 0.5997], ["Ga", 0.6701, 0.3356, 0.6015], ["Ga", 0.8365, 0.6668, 0.5997], ["Ga", 0.8316, 0.1637, 0.6017], ["N", 0.1662, 0.6669, 0.5866], ["N", 0.3343, 0.0004, 0.5872], ["N", 0.1693, 0.1692, 0.587], ["N", 0.333, 0.5, 0.5861], ["N", 0.4983, 0.8316, 0.5863], ["N", 0.5018, 0.3325, 0.5862], ["N", 0.6668, 0.6664, 0.5874], ["N", 0.8363, 0.0011, 0.5861], ["N", 0.6686, 0.1669, 0.5868], ["N", 0.8368, 0.501, 0.5868], ["N", 0.0023, 0.8345, 0.5867], ["N", 0.9985, 0.3325, 0.5878], ["Ga", 0.1661, 0.6666, 0.5451], ["Ga", 0.3334, 0.0001, 0.5452], ["Ga", 0.1673, 0.1672, 0.5452], ["Ga", 0.3331, 0.5001, 0.5446], ["Ga", 0.4993, 0.833, 0.5447], ["Ga", 0.5004, 0.3328, 0.5449], ["Ga", 0.6668, 0.6666, 0.5451], ["Ga", 0.8343, 0.0009, 0.5448], ["Ga", 0.6674, 0.1671, 0.5452], ["Ga", 0.834, 0.4998, 0.5452], ["Ga", 0.0006, 0.8338, 0.545], ["Ga", 0.9993, 0.3332, 0.5456], ["N", 0.0, 0.5, 0.5311], ["N", 0.1667, 0.8333, 0.5311], ["N", 0.0, 0.0, 0.5311], ["N", 0.1667, 0.3333, 0.5311], ["N", 0.3333, 0.6667, 0.5311], ["N", 0.3333, 0.1667, 0.5311], ["N", 0.5, 0.5, 0.5311], ["N", 0.6667, 0.8333, 0.5311], ["N", 0.5, 0.0, 0.5311], ["N", 0.6667, 0.3333, 0.5311], ["N", 0.8333, 0.6667, 0.5311], ["N", 0.8333, 0.1667, 0.5311], ["Ga", 0.0, 0.5, 0.4892], ["Ga", 0.1667, 0.8333, 0.4892], ["Ga", 0.0, 0.0, 0.4892], ["Ga", 0.1667, 0.3333, 0.4892], ["Ga", 0.3333, 0.6667, 0.4892], ["Ga", 0.3333, 0.1667, 0.4892], ["Ga", 0.5, 0.5, 0.4892], ["Ga", 0.6667, 0.8333, 0.4892], ["Ga", 0.5, 0.0, 0.4892], ["Ga", 0.6667, 0.3333, 0.4892], ["Ga", 0.8333, 0.6667, 0.4892], ["Ga", 0.8333, 0.1667, 0.4892], ["N", 0.1667, 0.6667, 0.4756], ["N", 0.3333, 1.0, 0.4756], ["N", 0.1667, 0.1667, 0.4756], ["N", 0.3333, 0.5, 0.4756], ["N", 0.5, 0.8333, 0.4756], ["N", 0.5, 0.3333, 0.4756], ["N", 0.6667, 0.6667, 0.4756], ["N", 0.8333, 1.0, 0.4756], ["N", 0.6667, 0.1667, 0.4756], ["N", 0.8333, 0.5, 0.4756], ["N", 0.0, 0.8333, 0.4756], ["N", 1.0, 0.3333, 0.4756], ["Ga", 0.1667, 0.6667, 0.4337], ["Ga", 0.3333, 1.0, 0.4337], ["Ga", 0.1667, 0.1667, 0.4337], ["Ga", 0.3333, 0.5, 0.4337], ["Ga", 0.5, 0.8333, 0.4337], ["Ga", 0.5, 0.3333, 0.4337], ["Ga", 0.6667, 0.6667, 0.4337], ["Ga", 0.8333, 1.0, 0.4337], ["Ga", 0.6667, 0.1667, 0.4337], ["Ga", 0.8333, 0.5, 0.4337], ["Ga", 0.0, 0.8333, 0.4337], ["Ga", 1.0, 0.3333, 0.4337], ["N", 0.0, 0.5, 0.42], ["N", 0.1667, 0.8333, 0.42], ["N", 0.0, 0.0, 0.42], ["N", 0.1667, 0.3333, 0.42], ["N", 0.3333, 0.6667, 0.42], ["N", 0.3333, 0.1667, 0.42], ["N", 0.5, 0.5, 0.42], ["N", 0.6667, 0.8333, 0.42], ["N", 0.5, 0.0, 0.42], ["N", 0.6667, 0.3333, 0.42], ["N", 0.8333, 0.6667, 0.42], ["N", 0.8333, 0.1667, 0.42], ["Ga", 0.0, 0.5, 0.3781], ["Ga", 0.1667, 0.8333, 0.3781], ["Ga", 0.0, 0.0, 0.3781], ["Ga", 0.1667, 0.3333, 0.3781], ["Ga", 0.3333, 0.6667, 0.3781], ["Ga", 0.3333, 0.1667, 0.3781], ["Ga", 0.5, 0.5, 0.3781], ["Ga", 0.6667, 0.8333, 0.3781], ["Ga", 0.5, 0.0, 0.3781], ["Ga", 0.6667, 0.3333, 0.3781], ["Ga", 0.8333, 0.6667, 0.3781], ["Ga", 0.8333, 0.1667, 0.3781], ["N", 0.1667, 0.6667, 0.3644], ["N", 0.3333, 1.0, 0.3644], ["N", 0.1667, 0.1667, 0.3644], ["N", 0.3333, 0.5, 0.3644], ["N", 0.5, 0.8333, 0.3644], ["N", 0.5, 0.3333, 0.3644], ["N", 0.6667, 0.6667, 0.3644], ["N", 0.8333, 1.0, 0.3644], ["N", 0.6667, 0.1667, 0.3644], ["N", 0.8333, 0.5, 0.3644], ["N", 0.0, 0.8333, 0.3644], ["N", 1.0, 0.3333, 0.3644], ["H", 0.3333, 1.0, 0.3426], ["H", 0.1667, 0.1667, 0.3426], ["H", 0.3333, 0.5, 0.3426], ["H", 0.5, 0.8333, 0.3426], ["H", 0.6667, 0.6667, 0.3426], ["H", 0.6667, 0.1667, 0.3426], ["H", 0.8333, 0.5, 0.3426], ["H", 0.0, 0.8333, 0.3426], ["H", 1.0, 0.3333, 0.3426], ["Ga", 0.0003, 0.4993, 0.0003], ["Ga", 0.1657, 0.8304, 0.0009], ["Ga", 0.9993, 0.9992, 0.0008], ["Ga", 0.1644, 0.3335, 0.0007], ["Ga", 0.3343, 0.6702, 0.9992], ["Ga", 0.3316, 0.1651, 0.0004], ["Ga", 0.4976, 0.4969, 0.999], ["Ga", 0.6623, 0.8324, 0.0012], ["Ga", 0.5018, 0.0014, 0.0006], ["Ga", 0.6646, 0.3321, 0.999], ["Ga", 0.8317, 0.6673, 0.0001], ["Ga", 0.8341, 0.1694, 0.9996], ["N", 0.1662, 0.6652, 0.0138], ["N", 0.3334, 0.9992, 0.0136], ["N", 0.1666, 0.1677, 0.0139], ["N", 0.333, 0.5018, 0.0126], ["N", 0.4979, 0.8345, 0.0147], ["N", 0.4983, 0.3313, 0.0133], ["N", 0.6634, 0.665, 0.0137], ["N", 0.8325, 0.0009, 0.0128], ["N", 0.6677, 0.1685, 0.0138], ["N", 0.8322, 0.4989, 0.013], ["N", 0.9995, 0.8323, 0.0142], ["N", 0.9985, 0.3335, 0.0145], ["Ga", 0.1668, 0.6663, 0.0555], ["Ga", 0.3337, 1.0, 0.0555], ["Ga", 0.1669, 0.1671, 0.0556], ["Ga", 0.3337, 0.5008, 0.0549], ["Ga", 0.4993, 0.8334, 0.0559], ["Ga", 0.5001, 0.3333, 0.0553], ["Ga", 0.6661, 0.6661, 0.0554], ["Ga", 0.8332, 0.0005, 0.0553], ["Ga", 0.667, 0.1673, 0.0554], ["Ga", 0.8331, 0.4996, 0.0551], ["Ga", 0.9998, 0.8329, 0.0557], ["Ga", 0.9996, 0.3334, 0.0558], ["N", 0.0, 0.5, 0.0693], ["N", 0.1667, 0.8333, 0.0693], ["N", 0.0, 0.0, 0.0693], ["N", 0.1667, 0.3333, 0.0693], ["N", 0.3333, 0.6667, 0.0693], ["N", 0.3333, 0.1667, 0.0693], ["N", 0.5, 0.5, 0.0693], ["N", 0.6667, 0.8333, 0.0693], ["N", 0.5, 0.0, 0.0693], ["N", 0.6667, 0.3333, 0.0693], ["N", 0.8333, 0.6667, 0.0693], ["N", 0.8333, 0.1667, 0.0693], ["Ga", 0.0, 0.5, 0.1112], ["Ga", 0.1667, 0.8333, 0.1112], ["Ga", 0.0, 0.0, 0.1112], ["Ga", 0.1667, 0.3333, 0.1112], ["Ga", 0.3333, 0.6667, 0.1112], ["Ga", 0.3333, 0.1667, 0.1112], ["Ga", 0.5, 0.5, 0.1112], ["Ga", 0.6667, 0.8333, 0.1112], ["Ga", 0.5, 0.0, 0.1112], ["Ga", 0.6667, 0.3333, 0.1112], ["Ga", 0.8333, 0.6667, 0.1112], ["Ga", 0.8333, 0.1667, 0.1112], ["N", 0.1667, 0.6667, 0.1249], ["N", 0.3333, 1.0, 0.1249], ["N", 0.1667, 0.1667, 0.1249], ["N", 0.3333, 0.5, 0.1249], ["N", 0.5, 0.8333, 0.1249], ["N", 0.5, 0.3333, 0.1249], ["N", 0.6667, 0.6667, 0.1249], ["N", 0.8333, 1.0, 0.1249], ["N", 0.6667, 0.1667, 0.1249], ["N", 0.8333, 0.5, 0.1249], ["N", 0.0, 0.8333, 0.1249], ["N", 1.0, 0.3333, 0.1249], ["Ga", 0.1667, 0.6667, 0.1667], ["Ga", 0.3333, 1.0, 0.1667], ["Ga", 0.1667, 0.1667, 0.1667], ["Ga", 0.3333, 0.5, 0.1667], ["Ga", 0.5, 0.8333, 0.1667], ["Ga", 0.5, 0.3333, 0.1667], ["Ga", 0.6667, 0.6667, 0.1667], ["Ga", 0.8333, 1.0, 0.1667], ["Ga", 0.6667, 0.1667, 0.1667], ["Ga", 0.8333, 0.5, 0.1667], ["Ga", 0.0, 0.8333, 0.1667], ["Ga", 1.0, 0.3333, 0.1667], ["N", 0.0, 0.5, 0.1804], ["N", 0.1667, 0.8333, 0.1804], ["N", 0.0, 0.0, 0.1804], ["N", 0.1667, 0.3333, 0.1804], ["N", 0.3333, 0.6667, 0.1804], ["N", 0.3333, 0.1667, 0.1804], ["N", 0.5, 0.5, 0.1804], ["N", 0.6667, 0.8333, 0.1804], ["N", 0.5, 0.0, 0.1804], ["N", 0.6667, 0.3333, 0.1804], ["N", 0.8333, 0.6667, 0.1804], ["N", 0.8333, 0.1667, 0.1804], ["Ga", 0.0, 0.5, 0.2223], ["Ga", 0.1667, 0.8333, 0.2223], ["Ga", 0.0, 0.0, 0.2223], ["Ga", 0.1667, 0.3333, 0.2223], ["Ga", 0.3333, 0.6667, 0.2223], ["Ga", 0.3333, 0.1667, 0.2223], ["Ga", 0.5, 0.5, 0.2223], ["Ga", 0.6667, 0.8333, 0.2223], ["Ga", 0.5, 0.0, 0.2223], ["Ga", 0.6667, 0.3333, 0.2223], ["Ga", 0.8333, 0.6667, 0.2223], ["Ga", 0.8333, 0.1667, 0.2223], ["N", 0.1667, 0.6667, 0.236], ["N", 0.3333, 1.0, 0.236], ["N", 0.1667, 0.1667, 0.236], ["N", 0.3333, 0.5, 0.236], ["N", 0.5, 0.8333, 0.236], ["N", 0.5, 0.3333, 0.236], ["N", 0.6667, 0.6667, 0.236], ["N", 0.8333, 1.0, 0.236], ["N", 0.6667, 0.1667, 0.236], ["N", 0.8333, 0.5, 0.236], ["N", 0.0, 0.8333, 0.236], ["N", 1.0, 0.3333, 0.236], ["H", 0.3333, 1.0, 0.2578], ["H", 0.1667, 0.1667, 0.2578], ["H", 0.3333, 0.5, 0.2578], ["H", 0.5, 0.8333, 0.2578], ["H", 0.6667, 0.6667, 0.2578], ["H", 0.6667, 0.1667, 0.2578], ["H", 0.8333, 0.5, 0.2578], ["H", 0.0, 0.8333, 0.2578], ["H", 1.0, 0.3333, 0.2578], ["Ti", 0.1713, 0.5, 0.6639], ["O", 0.1771, 0.1725, 0.6869], ["O", 0.0866, 0.1195, 0.8574], ["O", 0.5014, 0.3229, 0.6951], ["Ti", 0.6818, 0.9872, 0.6672], ["O", 0.9114, 0.8091, 0.7914], ["O", 0.6878, 0.5299, 0.9119], ["O", 0.0099, 0.5038, 0.9601], ["O", 0.1401, 0.0062, 0.908], ["O", 0.6494, 0.0058, 0.9155], ["Ti", 0.4992, 0.8431, 0.9387], ["In", 0.6597, 0.6677, 0.6543], ["O", 0.4581, 0.9737, 0.8115], ["O", 0.1678, 0.8335, 0.9609], ["In", 0.3757, 0.9671, 0.8804], ["O", 0.2078, 0.8714, 0.8517], ["In", 0.6916, 0.2483, 0.769], ["O", 0.8235, 0.131, 0.6407], ["In", 0.3485, 0.3449, 0.6682], ["O", 0.8174, 0.6598, 0.9612], ["O", 0.5112, 0.9959, 0.6395], ["O", 0.8201, 0.3211, 0.9157], ["O", 0.1441, 0.5106, 0.9156], ["In", 0.1483, 0.4179, 0.8785], ["O", 0.1706, 0.6666, 0.6885], ["In", 0.6495, 0.6621, 0.939], ["O", 0.0137, 0.8171, 0.6935], ["O", 0.0243, 0.3479, 0.6849], ["O", 0.5436, 0.9423, 0.864], ["O", 0.1932, 0.9928, 0.8019], ["In", 0.1659, 0.9966, 0.6664], ["O", 0.3107, 0.2227, 0.7571], ["In", 0.8398, 0.3079, 0.7019], ["O", 0.0191, 0.6591, 0.7532], ["Ti", 0.8897, 0.6339, 0.7772], ["In", 0.7596, 0.6158, 0.8706], ["O", 0.2987, 0.4151, 0.8546], ["O", 0.8505, 0.2477, 0.7431], ["O", 0.418, 0.1431, 0.8551], ["In", 0.1403, 0.2596, 0.8228], ["O", 0.0186, 0.6606, 0.8127], ["O", 0.3485, 0.009, 0.6879], ["O", 0.999, 0.016, 0.7401], ["In", 0.8432, 0.5127, 0.9361], ["O", 0.7636, 0.9778, 0.841], ["O", 0.0468, 0.1448, 0.787], ["Ti", 0.6616, 0.8742, 0.8806], ["O", 0.3381, 0.2697, 0.8178], ["O", 0.7123, 0.8639, 0.744], ["O", 0.1721, 0.3528, 0.6403], ["In", 0.1845, 0.777, 0.7268], ["O", 0.8533, 0.4914, 0.8662], ["In", 0.3455, 0.8323, 0.6634], ["O", 0.63, 0.8143, 0.9624], ["O", 0.3602, 0.7606, 0.7418], ["Ti", 0.3968, 0.3185, 0.8613], ["O", 0.6794, 0.3423, 0.6397], ["Ti", 0.6385, 0.6918, 0.766], ["Ti", 0.025, 0.0707, 0.8922], ["In", 0.9127, 0.4452, 0.8277], ["O", 0.583, 0.4207, 0.858], ["O", 0.3401, 0.7079, 0.9602], ["O", 0.8216, 0.441, 0.789], ["O", 0.5276, 0.0784, 0.7472], ["Ti", 0.1713, 0.6846, 0.9322], ["O", 0.5383, 0.1722, 0.9092], ["In", 0.4802, 0.3121, 0.9343], ["O", 0.8411, 0.9394, 0.895], ["O", 0.1317, 0.3299, 0.962], ["O", 0.6078, 0.3698, 0.7463], ["O", 0.0356, 0.2377, 0.9064], ["In", 0.979, 0.6495, 0.6658], ["O", 0.6671, 0.1355, 0.6859], ["In", 0.5077, 0.9061, 0.7704], ["O", 0.0181, 0.0106, 0.6396], ["Ti", 0.159, 0.987, 0.9455], ["O", 0.6645, 0.8417, 0.6385], ["O", 0.0492, 0.3779, 0.8388], ["O", 0.3452, 0.1732, 0.6407], ["Ti", 0.6778, 0.1567, 0.9352], ["O", 0.4948, 0.4805, 0.9595], ["O", 0.7287, 0.222, 0.8411], ["In", 0.8585, 0.8434, 0.715], ["O", 0.6564, 0.3215, 0.9589], ["In", 0.6749, 0.3007, 0.8765], ["O", 0.7134, 0.0759, 0.7892], ["O", 0.3649, 0.2987, 0.8989], ["In", 0.5283, 0.1812, 0.6618], ["O", 0.6548, 0.5798, 0.7951], ["O", 0.5501, 0.7455, 0.9111], ["O", 0.9124, 0.7919, 0.8488], ["In", 0.4808, 0.3812, 0.7828], ["O", 0.3163, 0.5081, 0.6875], ["O", 0.8364, 0.6705, 0.6395], ["Ti", 0.3812, 0.0916, 0.8164], ["O", 0.8129, 0.4853, 0.6987], ["O", 0.8424, 0.199, 0.9599], ["In", 0.4039, 0.1426, 0.7261], ["In", 0.7573, 0.8022, 0.8213], ["O", 0.8227, 0.9864, 0.688], ["O", 0.0201, 0.5132, 0.6416], ["In", 0.8682, 0.0811, 0.7596], ["Ti", 0.0126, 0.3364, 0.9386], ["O", 0.32, 0.1456, 0.9601], ["O", 0.028, 0.6781, 0.9161], ["O", 0.5359, 0.01, 0.9613], ["O", 0.3079, 0.6511, 0.6394], ["O", 0.0201, 0.9948, 0.9618], ["Ti", 0.1469, 0.0593, 0.7656], ["O", 0.6481, 0.6421, 0.6978], ["O", 0.3369, 0.8294, 0.9143], ["O", 0.7755, 0.6497, 0.7436], ["O", 0.4842, 0.5621, 0.7483], ["O", 0.4902, 0.4928, 0.6389], ["In", 0.4489, 0.671, 0.7143], ["Ti", 0.667, 0.4896, 0.7157], ["Ti", 0.6493, 0.0426, 0.8295], ["O", 0.5195, 0.8374, 0.6854], ["O", 0.645, 0.72, 0.8611], ["O", 0.589, 0.785, 0.7934], ["Ti", 0.0697, 0.8307, 0.8272], ["In", 0.0028, 0.1611, 0.665], ["O", 0.1678, 0.8319, 0.641], ["O", 0.5286, 0.2287, 0.7974], ["O", 0.2148, 0.9636, 0.7434]]}, "definitions": "The barrier for holes is the channel's valence edge less the insulator's, and that for electrons is the insulator's conduction edge less the channel's. By our own rule, the glass's valence edge passes over one filled level for every 20 anions, which in oxides usually puts it 0.2 to 0.7 eV under the highest, and with nitrogen can put it further. Its conduction edge passes over up to as many empty levels that are spread over fewer than ten atoms.", "run_times": ["r²SCAN and HSE06 on the channel's crystal (4 atoms): 11 s on 16 vCPUs (Intel Xeon).", "melt, quench and vibrations of the glass with PET-MAD, 6 runs (108 atoms): 738 to 2,748 s each on 4 vCPUs (AMD EPYC, Intel Xeon).", "r²SCAN relaxation of the glass in the DFT code, 6 runs (108 atoms): 266 to 1,177 s each on 16 vCPUs (Intel Xeon).", "levels of the glass in the DFT code, once with HSE06 and twice with dielectric-dependent PBE0, 6 runs (108 atoms): 435 to 688 s each on 16 vCPUs (Intel Xeon).", "melt and quench of the insulator on the channel with PET-MAD, 10 runs (293 atoms): 1,231 to 5,311 s each on 16 vCPUs (AMD EPYC).", "r²SCAN relaxation of the stack in the DFT code, 10 runs (383 atoms): 418 to 805 s each on 16 vCPUs (Intel Xeon)."]}